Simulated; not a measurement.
{"formula": "SrSnO3", "space_group": "Pnma", "property": "point defect", "of": {"defect": "Sn on Sr's site"}, "method": {"name": "HSE06 supercell at one k-point, with the atoms held where r²SCAN left them after a search in PBEsol, and corrected for its size", "program": "VASP 6.6.1, with our DFT code for the band gap and the permittivities, and pydefect 0.10.1 for the correction", "known_error": "This sort of defect wasn't checked systematically, but donors' levels deeper than 0.1 eV were 0.3 eV from measured ones on average, and anion vacancies' 0.5 eV."}, "notes": ["Charges from +2 to 0 were calculated, in a supercell of 80 atoms whose images lie 11.4 Å apart. There, at one mean-value k-point, away from Γ, VASP relaxed nine defect structures with PBEsol, and then, with r²SCAN, the best at each charge that the defect held. A relaxation stops, often at its first step in the second functional, once it is predicted to gain under 4 meV more in the first or 8 meV in the second, and that gain is counted. One that runs out of steps may have up to 50 meV left. The size correction (after Kumagai and Oba) uses a static permittivity of 14.5 to 17.0 by axis.", "VASP then ran HSE06 on three of the defect's structures and on the perfect cell, with the atoms held. Those are the states that were stable in r²SCAN or might become so, and the hybrid hasn't tested any other charge. The valence-band top is the perfect cell's highest level, moved by r²SCAN's step from its k-point to the true top, and the gap of 3.5 eV is HSE06's by our DFT code. These values leave out spin–orbit coupling, which hardly changes the ground state's gap.", "The remaining notes are on the crystal's structure and ground state.", "The gap in r²SCAN is typically 20 to 30% too narrow, by our tests."], "caution": "Some of these results are doubtful; see the notes after them.", "values": {"host_band_gap_eV": 3.53, "stable_charges": [2, 0], "further_charges_may_be_stable": true, "transition_levels": [{"charges": "+2/0", "above_valence_band_eV": 2.36, "below_conduction_band_eV": 1.18}]}, "structure": {"cell": {"a": 5.73, "b": 8.087, "c": 5.721}, "sites": [["Sr", "4c", 0.0268, 0.25, 0.4944], ["Sn", "4a", 0, 0, 0], ["O", "4c", 0.4865, 0.25, 0.5673], ["O", "8d", 0.2178, 0.5354, 0.7174]], "relaxed_in": "r²SCAN", "starting_structure": "a measured one from the Crystallography Open Database"}, "ground_state": {"method": "r²SCAN", "program": "our DFT code", "energy_above_hull_meV_per_atom": 0, "magnetic_order": "none"}, "notes_on_the_results": {"notes": ["As the Fermi level rises through the gap, the defect's charge goes from +2 to 0. (+2/0) lies 2.36 eV above the valence-band top and 1.18 eV below the conduction-band bottom. It takes more than one electron at once (negative U), and there the charge +1 lies 0.32 eV higher. No negative state was found to be stable in the gap.", "Counting from the valence-band top, the study from r²SCAN's energies, in the same gap, has (+2/0) at 2.42 eV.", "At a charge of +2, it has 8 O at 2.16 to 3.00 Å, where Sr had 8 O at 2.52 to 2.86 Å, and lies 0.3 Å off the site. At a charge of 0, it has 8 O at 2.41 to 2.98 Å, where Sr had 8 O at 2.52 to 2.86 Å.", "No run was made at a negative charge, since the search stops where PBEsol shows no level of the defect's own for more electrons, so such a state isn't ruled out.", "Places off the site weren't searched at a charge of +2, and so small an ion may lie lower at one. Only the nearest neighbours are listed, so longer bonds may be left out.", "HSE06 often makes so wide a gap too narrow, by a few tenths of an eV or, in the widest, by over 2 eV, so levels may lie further from one edge or both than is given, and one just inside the true gap may be missed."]}, "run_times": {"this_property": ["Our DFT code, r²SCAN single point (20 atoms, 36 k-points): 25 s on 4 vCPUs (Intel Xeon Platinum 8259CL).", "Our DFT code, HSE06 single point (20 atoms, 32 k-points): 49 s on 16 vCPUs (AMD EPYC).", "Our DFT code, r²SCAN single point with band energies (20 atoms, 64 k-points, bands at 4 k-points): 11 s on 16 vCPUs (AMD EPYC).", "Our DFT code, r²SCAN DFPT Γ-point phonons, permittivity and Born charges with their ground state (20 atoms, 72 k-points, further k-points of its own for the field's response): 73 s on 16 vCPUs (Intel Xeon).", "pydefect, finite-size charge corrections, 8 runs: 2 to 3 s each on 4 vCPUs, summing to 18 s.", "Its runs, timed or not, include those on the perfect crystal, and the semilocal search for the defect's structures."]}}